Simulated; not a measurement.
{"series": "Core levels of the products of the adsorption of WF6 on bare HfO₂", "what_changes": "its form and face", "about": "These values are gathered from the members' own records, and the series may have further members that aren't given here. A pair of members is compared in the methods that have both. The methods disagree on it if two put it in opposite orders, each by more than any stated margin, and it's otherwise too close to tell if one is within that margin. Signs are counted likewise. A percentage is null where the mean size is within the margin. Agreement between methods doesn't show that they're right.", "quantities": [{"quantity": "W 4f7/2 binding energy from the clean face's vacuum level, in eV", "methods_and_checks": ["Plane-wave PAW DFT in VASP 6.6.1, as the difference of total energies with and without a core hole, corrected on a surface for the hole's periodic images. Each functional takes the same structure, which r²SCAN+rVV10 in our DFT code relaxed, mostly from a learned potential's proposal. Each element's binding energies are tied to one measured line, so the functionals' agreement on their size shows little, and it's their changes between members that test them. The runs have a frozen core, and on our test molecules r²SCAN's 2p shifts of Al, Si, P and S were on average 6 to 7% larger than all-electron PySCF's, by up to 0.6 eV, and some metals' were off by as large a share or more. A small shift whose initial- and final-state parts nearly cancel can be off by a larger one. A member with unlike atoms of an element gives the sort that its note names. Unless the quantity names an element, that atom can be of another element from one member to the next, as the one that binds comes first. Outside metals each face has its own zero, its vacuum level, so a change of binding energy between faces includes that of their potentials, and spectra wouldn't show it as it stands. Members can differ in their site and coverage, and their own records have the known errors."], "members": [{"member": "bare monoclinic HfO₂(-111)", "note": "4f7/2 of W in F5W, bonded to 5 F, and to 2 O of the surface; its own record has a doubt; its sort is unchecked against measurements. Its energy was slow to settle, probably as electrons drifted into a level that the hole pulls down, so every functional's value may include some or all of that transfer.", "r²SCAN": 41.69, "HSE06": 42.18, "PBEsol": 41.14}, {"member": "bare monoclinic HfO₂(001)", "note": "4f7/2 of W in F5W, bonded to 5 F, and to O of the surface; its own record has a doubt; its sort is unchecked against measurements. Its energy was slow to settle, probably as electrons drifted into a level that the hole pulls down, so every functional's value may include some or all of that transfer. Its values, but for PBEsol's, are from a second start, which stops sooner, with less transfer of electrons, and where a transfer is real the first may be the better.", "HSE06": 43.46, "PBEsol": 42.22}]}, {"quantity": "shift from free WF6's W bonded to 6 F, in eV", "methods_and_checks": ["Plane-wave PAW DFT in VASP 6.6.1, as the difference of total energies with and without a core hole, corrected on a surface for the hole's periodic images. Each functional takes the same structure, which r²SCAN+rVV10 in our DFT code relaxed, mostly from a learned potential's proposal. Each element's binding energies are tied to one measured line, so the functionals' agreement on their size shows little, and it's their changes between members that test them. The runs have a frozen core, and on our test molecules r²SCAN's 2p shifts of Al, Si, P and S were on average 6 to 7% larger than all-electron PySCF's, by up to 0.6 eV, and some metals' were off by as large a share or more. A small shift whose initial- and final-state parts nearly cancel can be off by a larger one. A member with unlike atoms of an element gives the sort that its note names. Unless the quantity names an element, that atom can be of another element from one member to the next, as the one that binds comes first. Outside metals each face has its own zero, its vacuum level, so a change of binding energy between faces includes that of their potentials, and spectra wouldn't show it as it stands. Members can differ in their site and coverage, and their own records have the known errors."], "members": [{"member": "bare monoclinic HfO₂(-111)", "note": "4f7/2 of W in F5W, bonded to 5 F, and to 2 O of the surface; counted from free WF6's W bonded to 6 F; its own record has a doubt; its sort is unchecked against measurements. Its energy was slow to settle, probably as electrons drifted into a level that the hole pulls down, so every functional's value may include some or all of that transfer.", "r²SCAN": -4.18, "HSE06": -4.26, "PBEsol": -4.04}, {"member": "bare monoclinic HfO₂(001)", "note": "4f7/2 of W in F5W, bonded to 5 F, and to O of the surface; counted from free WF6's W bonded to 6 F; its own record has a doubt; its sort is unchecked against measurements. Its energy was slow to settle, probably as electrons drifted into a level that the hole pulls down, so every functional's value may include some or all of that transfer. Its values, but for PBEsol's, are from a second start, which stops sooner, with less transfer of electrons, and where a transfer is real the first may be the better.", "HSE06": -2.98, "PBEsol": -2.96}]}, {"quantity": "F 1s binding energy from the clean face's vacuum level, in eV", "methods_and_checks": ["Plane-wave PAW DFT in VASP 6.6.1, as the difference of total energies with and without a core hole, corrected on a surface for the hole's periodic images. Each functional takes the same structure, which r²SCAN+rVV10 in our DFT code relaxed, mostly from a learned potential's proposal. Each element's binding energies are tied to one measured line, so the functionals' agreement on their size shows little, and it's their changes between members that test them. The runs have a frozen core, and on our test molecules r²SCAN's 2p shifts of Al, Si, P and S were on average 6 to 7% larger than all-electron PySCF's, by up to 0.6 eV, and some metals' were off by as large a share or more. A small shift whose initial- and final-state parts nearly cancel can be off by a larger one. A member with unlike atoms of an element gives the sort that its note names. Unless the quantity names an element, that atom can be of another element from one member to the next, as the one that binds comes first. Outside metals each face has its own zero, its vacuum level, so a change of binding energy between faces includes that of their potentials, and spectra wouldn't show it as it stands. Members can differ in their site and coverage, and their own records have the known errors."], "members": [{"member": "bare monoclinic HfO₂(-111)", "note": "1s of F, bonded to 3 Hf of the surface; its sort is unchecked against measurements", "r²SCAN": 690.62, "HSE06": 690.53, "PBEsol": 690.57}, {"member": "bare monoclinic HfO₂(001)", "note": "1s of F, bonded to 2 Hf of the surface; its sort is unchecked against measurements", "r²SCAN": 690.96, "HSE06": 690.9, "PBEsol": 690.92}], "agreement": {"margin": 0.1, "all methods": {"on_each_member's_sign": {"agree": 2, "disagree": 0}, "on_each_pair's_order": {"agree": 1, "disagree": 0}}, "HSE06 against r²SCAN": {"on_each_member's_sign": {"agree": 2, "disagree": 0}, "on_each_pair's_order": {"agree": 1, "disagree": 0}, "mean_difference": -0.075, "mean_absolute_difference_as_percent_of_the_mean_size": 0.0, "mean_absolute_difference_in_changes_between_members_as_percent_of_their_mean_size": 8.8}, "PBEsol against r²SCAN": {"on_each_member's_sign": {"agree": 2, "disagree": 0}, "on_each_pair's_order": {"agree": 1, "disagree": 0}, "mean_difference": -0.045, "mean_absolute_difference_as_percent_of_the_mean_size": 0.0, "mean_absolute_difference_in_changes_between_members_as_percent_of_their_mean_size": 2.9}}}, {"quantity": "shift from free WF6's F bonded to W, in eV", "methods_and_checks": ["Plane-wave PAW DFT in VASP 6.6.1, as the difference of total energies with and without a core hole, corrected on a surface for the hole's periodic images. Each functional takes the same structure, which r²SCAN+rVV10 in our DFT code relaxed, mostly from a learned potential's proposal. Each element's binding energies are tied to one measured line, so the functionals' agreement on their size shows little, and it's their changes between members that test them. The runs have a frozen core, and on our test molecules r²SCAN's 2p shifts of Al, Si, P and S were on average 6 to 7% larger than all-electron PySCF's, by up to 0.6 eV, and some metals' were off by as large a share or more. A small shift whose initial- and final-state parts nearly cancel can be off by a larger one. A member with unlike atoms of an element gives the sort that its note names. Unless the quantity names an element, that atom can be of another element from one member to the next, as the one that binds comes first. Outside metals each face has its own zero, its vacuum level, so a change of binding energy between faces includes that of their potentials, and spectra wouldn't show it as it stands. Members can differ in their site and coverage, and their own records have the known errors."], "members": [{"member": "bare monoclinic HfO₂(-111)", "note": "1s of F, bonded to 3 Hf of the surface; counted from free WF6's F bonded to W; its sort is unchecked against measurements", "r²SCAN": -2.77, "HSE06": -2.92, "PBEsol": -2.77}, {"member": "bare monoclinic HfO₂(001)", "note": "1s of F, bonded to 2 Hf of the surface; counted from free WF6's F bonded to W; its sort is unchecked against measurements", "r²SCAN": -2.43, "HSE06": -2.55, "PBEsol": -2.42}], "agreement": {"margin": 0.1, "all methods": {"on_each_member's_sign": {"agree": 2, "disagree": 0}, "on_each_pair's_order": {"agree": 1, "disagree": 0}}, "HSE06 against r²SCAN": {"on_each_member's_sign": {"agree": 2, "disagree": 0}, "on_each_pair's_order": {"agree": 1, "disagree": 0}, "mean_difference": -0.135, "mean_absolute_difference_as_percent_of_the_mean_size": 5.2, "mean_absolute_difference_in_changes_between_members_as_percent_of_their_mean_size": 8.8}, "PBEsol against r²SCAN": {"on_each_member's_sign": {"agree": 2, "disagree": 0}, "on_each_pair's_order": {"agree": 1, "disagree": 0}, "mean_difference": 0.005, "mean_absolute_difference_as_percent_of_the_mean_size": 0.2, "mean_absolute_difference_in_changes_between_members_as_percent_of_their_mean_size": 2.9}}}, {"quantity": "shift from the substrate's own line, of a surface atom that the species has changed, in eV", "methods_and_checks": ["Plane-wave PAW DFT in VASP 6.6.1, as the difference of total energies with and without a core hole, corrected on a surface for the hole's periodic images. Each functional takes the same structure, which r²SCAN+rVV10 in our DFT code relaxed, mostly from a learned potential's proposal. Each element's binding energies are tied to one measured line, so the functionals' agreement on their size shows little, and it's their changes between members that test them. The runs have a frozen core, and on our test molecules r²SCAN's 2p shifts of Al, Si, P and S were on average 6 to 7% larger than all-electron PySCF's, by up to 0.6 eV, and some metals' were off by as large a share or more. A small shift whose initial- and final-state parts nearly cancel can be off by a larger one. A member with unlike atoms of an element gives the sort that its note names. Unless the quantity names an element, that atom can be of another element from one member to the next, as the one that binds comes first. Outside metals each face has its own zero, its vacuum level, so a change of binding energy between faces includes that of their potentials, and spectra wouldn't show it as it stands. Members can differ in their site and coverage, and their own records have the known errors."], "members": [{"member": "bare monoclinic HfO₂(-111)", "note": "4f7/2 of surface Hf bonded to 5 O, and to 2 F of the species; its sort is unchecked against measurements", "r²SCAN": 0.59, "HSE06": 0.65, "PBEsol": 0.54}, {"member": "bare monoclinic HfO₂(001)", "note": "4f7/2 of surface Hf bonded to 5 O, and to 2 F of the species; its sort is unchecked against measurements", "r²SCAN": 0.49, "HSE06": 0.51, "PBEsol": 0.48}], "agreement": {"margin": 0.1, "all methods": {"on_each_member's_sign": {"agree": 2, "disagree": 0}, "on_each_pair's_order": {"agree": 0, "disagree": 0, "too_close_to_tell": 1}}, "HSE06 against r²SCAN": {"on_each_member's_sign": {"agree": 2, "disagree": 0}, "on_each_pair's_order": {"agree": 0, "disagree": 0, "too_close_to_tell": 1}, "mean_difference": 0.04, "mean_absolute_difference_as_percent_of_the_mean_size": 7.4, "mean_absolute_difference_in_changes_between_members_as_percent_of_their_mean_size": null}, "PBEsol against r²SCAN": {"on_each_member's_sign": {"agree": 2, "disagree": 0}, "on_each_pair's_order": {"agree": 0, "disagree": 0, "too_close_to_tell": 1}, "mean_difference": -0.03, "mean_absolute_difference_as_percent_of_the_mean_size": 5.6, "mean_absolute_difference_in_changes_between_members_as_percent_of_their_mean_size": null}}}]}